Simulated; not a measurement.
{"formula": "Zr3Zn3C", "space_group": "Fd-3m", "property": "phonon-limited electrical resistivity", "method": {"name": "Harmonic phonons and their coupling to the electrons by linear response in r²SCAN, without spin–orbit coupling, and then the Boltzmann equation, whose result our own script scales to the converged plasma energy", "program": "dft", "known_error": "In our tests it gave 0.35 to 1.6 times the measured resistivities of 37 compounds, and typically 0.85 times."}, "notes": ["The mesh of phonons stands for a supercell 12 Å wide. The electrons' smearing of 0.4 eV, with which the phonons were calculated, can hide a weak charge-density wave. For the sums over the Fermi surface, the phonons and their coupling were interpolated onto a much denser mesh.", "In our tests on 20 superconductors, λ in r²SCAN was typically 1.5 times the value inferred from experiment."], "caution": "Some of these results are doubtful; see the notes after them.", "values": {"resistivity_300K_microohm_cm": 230, "resistivity_rise_300K_percent_per_K": 0.38, "resistivity_77K_microohm_cm": 32, "resistivity_of_8nm_wire_along_best_of_three_axes_300K_microohm_cm": 260, "current_weighted_mean_free_path_300K_nm": 1.5, "drude_lifetime_300K_fs": 6.8, "electronic_thermal_conductivity_by_wiedemann_franz_300K_W_per_m_K": 3.2, "plasma_energy_eV": 1.8, "root_mean_square_fermi_speed_1e6_m_per_s": 0.15, "states_of_both_spins_at_fermi_level_per_eV_per_atom": 0.87, "electron_phonon_coupling_lambda": 0.66, "transport_electron_phonon_coupling": 0.7, "phonon_energy_below_which_half_of_the_transport_coupling_lies_meV": 19, "phonon_energy_below_which_half_of_the_resistivity_at_77K_lies_meV": 16}, "structure": {"origin_choice": 2, "cell": {"a": 12.182}, "sites": [["Zr", "48f", 0.4342, 0.125, 0.125], ["Zn", "16c", 0, 0, 0], ["Zn", "32e", 0.2047, 0.2047, 0.2047], ["C", "16d", 0.5, 0.5, 0.5]], "relaxed_in": "r²SCAN", "starting_structure": "a calculated one from the Materials Project"}, "ground_state": {"method": "r²SCAN", "program": "dft", "energy_above_hull_meV_per_atom": 0, "magnetic_order": "none"}, "notes_on_the_results": {"notes": ["The density of states is averaged over much less than 0.1 eV, and a mean over that range differs from it.", "In μΩ cm, the resistivity is 1207 times the transport coupling, λ_tr, over the square of the plasma energy in eV, times 0.92 for how fully 300 K excites the phonons, and times 0.92 for the rest: the current favours the states that scatter least, and the bands change within kT of the Fermi level. The rise with temperature and the value at 77 K are by Ziman's formula, which at 77 K lay 10 to 80% above the full Boltzmann equation in our tests.", "The mean free path is so short that a real crystal's resistivity would begin to saturate, below the value given. The wire is a square one along an edge of the cubic cell, whose walls scatter every electron diffusely. Wires in other directions may differ: in our two tests on cubic metals, they gave up to 7% more in NiAl, and about twice as much in ReO₃.", "The mean free path isn't scaled to the converged plasma energy, and its convergence with the mesh for the Fermi surface wasn't checked. With an eighth of the points on the mesh for the Fermi surface, the resistivity comes out 6% lower, and the wire's differs by 1%. That is usually mostly the coarser mesh's own error, and no error bar. The full mesh's density of states is within 3% of the converged one. The phonons' own mesh wasn't refined. At q = (0.5, 0.5, 0.5) in the reciprocal axes of the cell that is given, where a distortion would double the primitive cell, the phonons are merely interpolated, so an instability there could be missed.", "The Fermi level lies on a narrow peak, where the density of states is 56% above its mean over about 0.2 eV either way. The smeared phonons don't feel that peak, and scattering would wash it out, so λ may be too high. Spin fluctuations are left out, and if they are strong here they would add to the resistivity."]}, "run_times": {"this_property": ["r²SCAN single point (28 atoms, 3×3×3 k-mesh): 10 s on 4 vCPUs (AMD EPYC).", "r²SCAN single point (28 atoms, 6×6×6 k-mesh): 10 s on 16 vCPUs (AMD EPYC).", "r²SCAN relaxation (28 atoms, 5×5×5 k-mesh, 2 steps): 8 s on 16 vCPUs (AMD EPYC).", "r²SCAN DFPT electron–phonon coupling with its ground state, Boltzmann resistivity and Eliashberg equations (28 atoms, 108 k-points, 4-point q-mesh, 2,048-point fine k- and q-mesh): 11 h on 60 vCPUs (Intel Xeon).", "Together these used 656 vCPU-hours."]}}